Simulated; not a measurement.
{"formula": "Ca6N3IBr2", "space_group": "P-3m1", "property": "elastic stiffness", "method": {"name": "r²SCAN, from the stresses under strains of about 1% with the atoms relaxed, at 0 K", "program": "dft", "known_error": "In our tests of r²SCAN on semiconductors and insulators without moments, the bulk modulus was typically 6% from the measured one (167 crystals), and the shear modulus 4%, mostly too high (57)."}, "notes": ["The constants are the independent ones, in Voigt's notation, with x along a and y in the plane of a and b.", "The first three moduli are a polycrystal's, as Hill's means of Reuss's and Voigt's bounds, and they give the sound speeds and the Debye temperature. The hydrostatic bulk modulus is a single crystal's, in the limit of zero pressure. The minimum conductivity is Cahill's estimate of what vibrations alone would carry in the same solid fully disordered, at high temperature, and isn't the crystal's.", "An elastically stable crystal can still have unstable vibrations.", "The values leave out spin–orbit coupling.", "The remaining notes are on the crystal's structure and ground state.", "The gap in r²SCAN is typically 20 to 30% too narrow, by our tests.", "With spin–orbit coupling a gap in r²SCAN is usually too narrow, so it needn't be nearer the real one than the gap without."], "structure": {"cell": {"a": 3.738, "c": 20.975}, "sites": [["Ca", "2c", 0, 0, 0.268], ["Ca", "2d", "1/3", "2/3", 0.0575], ["Ca", "2d", "1/3", "2/3", 0.6171], ["N", "1a", 0, 0, 0], ["N", "2d", "1/3", "2/3", 0.3253], ["I", "1b", 0, 0, 0.5], ["Br", "2d", "1/3", "2/3", 0.8373]], "relaxed_in": "r²SCAN", "starting_structure": "a calculated one, made by putting other elements into a structure from the Materials Project or the Crystallography Open Database and relaxing it with the learned potential PET-OMat"}, "values": {"bulk_modulus_GPa": 59.0, "shear_modulus_GPa": 39.0, "young_modulus_GPa": 95.8, "poisson_ratio": 0.23, "elastically_stable": true, "elastic_constants_GPa": {"C11": 126, "C12": 37.1, "C13": 25.6, "C33": 106, "C44": 32.1, "C14": -3.6}, "density_g_per_cm3": 3.72, "hydrostatic_bulk_modulus_GPa": 58.6, "bulk_modulus_bounds_GPa": [58.6, 59.4], "shear_modulus_bounds_GPa": [38.3, 39.7], "universal_anisotropy_index": 0.2, "bulk_over_shear_modulus": 1.51, "young_moduli_along_x_y_z_GPa": [111, 111, 98.0], "linear_compressibilities_along_x_y_z_per_TPa": [5.04, 5.04, 7.0], "longitudinal_sound_speed_km_per_s": 5.46, "transverse_sound_speed_km_per_s": 3.24, "mean_sound_speed_km_per_s": 3.58, "debye_temperature_K": 386, "minimum_lattice_thermal_conductivity_W_per_m_K": 0.87}, "ground_state": {"method": "r²SCAN", "program": "dft", "energy_above_hull_meV_per_atom": 4, "magnetic_order": "none"}, "run_times": {"this_property": ["r²SCAN relaxation in a fixed cell for the elastic constants, 2 runs (12 atoms, 144 k-points, 3 steps): 16 to 17 s each on 4 vCPUs (AMD EPYC 9R05).", "r²SCAN relaxation in a fixed cell for the elastic constants, 2 runs (12 atoms, 144 k-points): 13 s (3 steps) and 32 s (4 steps) on 16 vCPUs (AMD EPYC).", "Together these used 14 vCPU-minutes."]}}